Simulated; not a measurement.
{"formula": "CaRh3O6", "space_group": "P2_1/m", "property": "relaxed structure and formation energy", "method": {"name": "r²SCAN", "program": "dft", "known_error": "On oxides and halides in our tests, it missed measured formation enthalpies by 0.07 eV per atom and volumes by 1% on average. Its competing phases and elements may have used any of our builds. Put on one zero, their energies agreed within 0.13 meV per atom in nine of ten, but about one magnetic run in fifty ended in another state."}, "notes": ["DFT took every step of the relaxation. No distortion of lower symmetry was looked for, except any that an order of spins or orbitals brings, so the crystal may be unstable against one.", "The hull is built from a list of measured and predicted phases of these elements, in the same method. Most of those were relaxed by a learned potential and then loosely by DFT, which in a few left the potential's cell as it was.", "In our tests the cohesive energies of 22 transition metals missed by 0.4 eV per atom on average, and a compound carries its elements' errors in proportion.", "A label such as Rh1 counts that element's sites, in the structure's order.", "The formation energy is relative to fcc Ca, fcc Rh and O₂ molecules.", "r²SCAN can choose the wrong magnetic order, or give one to a crystal that really has none."], "caution": "Some of these results are doubtful; see the notes after them.", "structure": {"cell": {"a": 8.793, "b": 3.093, "c": 8.95, "beta": 114.5}, "sites": [["Ca", "2e", 0.1257, 0.25, 0.389], ["Rh", "2e", 0.2498, 0.25, 0.7629], ["Rh", "2e", 0.4527, 0.25, 0.339], ["Rh", "2e", 0.8545, 0.25, 0.0015], ["O", "2e", 0.0475, 0.25, 0.8224], ["O", "2e", 0.2316, 0.25, 0.1507], ["O", "2e", 0.4494, 0.25, 0.7245], ["O", "2e", 0.6438, 0.25, 0.5732], ["O", "2e", 0.6764, 0.25, 0.0789], ["O", "2e", 0.8535, 0.25, 0.3982]], "relaxed_in": "r²SCAN", "before_relaxation": {"source": "a calculated one from the Alexandria database", "space_group": "P2_1/m", "cell": {"a": 8.933, "b": 3.131, "c": 9.21, "beta": 115.99}, "sites": [["Ca", "2e", 0.1259, 0.25, 0.3927], ["Rh", "2e", 0.2521, 0.25, 0.7607], ["Rh", "2e", 0.4501, 0.25, 0.3379], ["Rh", "2e", 0.8554, 0.25, 0.0089], ["O", "2e", 0.0496, 0.25, 0.8149], ["O", "2e", 0.2279, 0.25, 0.1438], ["O", "2e", 0.4532, 0.25, 0.725], ["O", "2e", 0.6445, 0.25, 0.5743], ["O", "2e", 0.6752, 0.25, 0.0823], ["O", "2e", 0.8527, 0.25, 0.4004]]}}, "values": {"formation_energy_eV_per_atom": -1.373, "energy_above_hull_meV_per_atom": 84, "cohesive_energy_eV_per_atom": 4.92, "band_gap_eV": 0.31, "gap_is_direct": false, "least_direct_gap_eV": 0.45, "density_g_per_cm3": 6.67, "volume_Å3_per_atom": 11.08, "magnetic_order": "antiferromagnetic", "kind_of_order_is_decided_in_this_method": true, "net_moment_μB_per_formula_unit": 0.0, "dimensions_of_bonding": 3, "is_polar": false, "nearest_neighbours_Å": {"Rh–O": 1.92, "Ca–O": 2.4}, "neighbours": {"Ca": "8 O at 2.40 to 2.66 Å [1 more O at 3.17 Å]", "Rh1 and Rh2": "6 O at 1.92 to 2.07 Å [RhO₆ octahedron, angles 80 to 104°]", "Rh3": "6 O (5 at 1.96 to 2.12 and 1 at 2.78 Å) and 6 Rh (2 at 3.00, 2 at 3.05 and 2 at 3.09 Å) [1 more O at 3.02 Å]", "O1": "4 Rh (1 at 2.06, 2 at 2.12 and 1 at 2.78 Å) and 2 Ca at 2.43 Å", "O2": "3 Rh (1 at 1.98 and 2 at 1.99 Å) and 1 Ca at 2.66 Å", "O3": "3 Rh (1 at 1.92 and 2 at 1.97 Å)", "O4": "3 Rh at 2.07 Å and 2 Ca at 2.46 Å", "O5": "3 Rh (1 at 1.96 and 2 at 2.01 Å)", "O6": "2 Rh at 2.05 Å (98° apart) and 3 Ca (2 at 2.40 and 1 at 2.43 Å)"}, "shortest_distances_of_other_pairs_Å": {"Ca–Rh": 3.06, "Ca–Ca": 3.09}, "lowest_mixture_of_other_formulas": [{"formula": "CaRh2O4", "space_group": "Pnma", "share_of_atoms": 0.7, "formation_energy_eV_per_atom": -1.662, "structure_is_from": "the Materials Project"}, {"formula": "RhO2", "space_group": "P4_2/mnm", "share_of_atoms": 0.3, "formation_energy_eV_per_atom": -0.956, "structure_is_from": "the Materials Project"}], "energy_above_that_mixture_meV_per_atom": 77}, "notes_on_the_results": {"notes": ["Through its 8 O, Ca shares faces with 2 Ca and 1 Rh, edges with 2 Ca and 6 Rh, and corners with 8 Rh. Through its 6 O, Rh1 shares edges with 3 Ca and 4 Rh, and corners with 2 Ca and 3 Rh (Rh–O–Rh 126 to 162°). Through its 6 O, Rh2 shares a face with 1 Ca, edges with 4 Rh, and corners with 4 Ca and 4 Rh (Rh–O–Rh 123 to 126°). Through its 6 O, Rh3 shares edges with 3 Ca and 6 Rh, and corners with 2 Ca and 3 Rh (Rh–O–Rh 123 to 162°).", "The crystal lies 84 meV per atom above another structure of this formula, one built by analogy with a form of CaMn₃O₆, in space group P2_1/c. That structure has a formation energy of −1.457 eV per atom and 11.1 Å³ per atom, and is listed with 80 atoms in its primitive cell. On its own mesh of k-points, that structure's gap is zero in r²SCAN (a full calculation may find another magnetic order, and a gap that differs by about 1 eV).", "The band gap is indirect, from the zone-boundary point k = (0, 0, 0.5) to the zone-boundary point k = (0, 0.5, 0.5). The least direct gap lies at a point near k = (0, 0.2, 0). Here k is in the reciprocal axes of the conventional cell.", "In r²SCAN, a gap as narrow as this crystal's is often half the real one, or less."]}, "run_times": {"relaxation_and_ground_state": ["The learned potential PET-MAD, first guess at the structure, which DFT may not use (20 atoms): 12 s on 4 vCPUs (Intel Xeon).", "r²SCAN single point, 12 runs (20 atoms): from 12 s (56 k-points, light settings) to 42 s (56 k-points, spin-polarised, light settings) on 4 vCPUs (Intel Xeon), summing to 5.7 min.", "r²SCAN single point, 42 runs (spin-polarised): from 5 s (20 atoms, 90 k-points, light settings) to 63 s (20 atoms, 400 k-points) on 16 vCPUs, summing to 15 min.", "r²SCAN relaxation, 6 runs (spin-polarised): from 13 s (20 atoms, 84 k-points, 5 steps) to 2.7 min (40 atoms, 200 k-points, 2 steps) on 16 vCPUs, summing to 4.6 min.", "r²SCAN single point with band energies, 2 runs (20 atoms, 168 k-points, spin-polarised): 23 s (bands at 40 k-points) and 38 s (bands at 176 k-points) on 16 vCPUs (AMD EPYC).", "Together these used 5.8 vCPU-hours."]}}